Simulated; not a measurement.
{"formula": "CaMnF5", "space_group": "C2/c", "property": "band gap and magnetic moments under pressure", "method": {"name": "r²SCAN+U (U = 1.7 eV on Mn), from cells of slightly less and more volume with the shape and atoms relaxed, at 0 K", "program": "dft", "known_error": "In our tests of r²SCAN on nine mostly stiff crystals without moments, the gap's dE/d ln V was on average 1.0 eV from the measured one and its dE/dP 7 meV per GPa, though a soft crystal's error per GPa can be many times that, and those tests say nothing of a magnet's slopes."}, "notes": ["The remaining notes are on the crystal's structure and ground state.", "In our tests on five chlorides and bromides, the gap in r²SCAN with a U was up to 1.5 eV too narrow. We have tested no fluoride, whose gap may be several eV too narrow.", "r²SCAN+U can choose the wrong magnetic order, or give one to a crystal that really has none."], "caution": "Some of these results are doubtful; see the notes after them.", "values": {"gap_slope_with_pressure_meV_per_GPa": -12.7, "gap_slope_with_log_volume_eV": 0.95, "least_direct_gap_slope_with_log_volume_eV": 0.41, "log_moment_slope_with_log_volume": 0.12, "hydrostatic_bulk_modulus_GPa": 75.2}, "structure": {"cell": {"a": 9.008, "b": 6.377, "c": 7.876, "beta": 116.19}, "sites": [["Ca", "4e", 0, 0.4552, 0.25], ["Mn", "4a", 0, 0, 0], ["F", "4e", 0, 0.0946, 0.25], ["F", "8f", 0.0103, 0.2971, 0.9681], ["F", "8f", 0.2253, 0.0161, 0.6167]], "relaxed_in": "r²SCAN+U (U = 1.7 eV on Mn)", "starting_structure": "a measured one from the Crystallography Open Database"}, "ground_state": {"method": "r²SCAN+U", "program": "dft", "energy_above_hull_meV_per_atom": 0, "band_gap_eV": 2.05, "magnetic_order": "antiferromagnetic"}, "notes_on_the_results": {"notes": ["With 2% less and more volume (steps of 0.02 in ln V), and the shape and atoms relaxed, in the same magnetic order, the pressure changes by +1.56 and −1.45 GPa, which is a bulk modulus of 75.2 GPa. Each 1% of volume changes a by 0.28%, b by 0.26% and c by 0.45%, and the angles too.", "The r²SCAN+U gap changes by −17 meV when squeezed and by +21 meV when stretched, so dE/d ln V is 0.95 eV and dE/dP is −12.7 meV per GPa.", "The least direct gap changes by −7 meV when squeezed and by +9 meV when stretched, so its dE/d ln V is 0.41 eV and its dE/dP is −5.4 meV per GPa.", "The integral of the spin density's size, which is 0.58 μB per atom, changes by −0.23% when squeezed and by +0.24% when stretched, so d ln m/d ln V is 0.12.", "A slope of under 1 eV in the volume is within the method's error, so even its sign is unsure.", "The remaining notes are on the crystal's structure and ground state.", "The crystal's relaxation began in space group P2/c with 28 atoms in the primitive cell, and ended within 0.03 Å of the higher symmetry of space group C2/c."]}, "run_times": {"this_property": ["r²SCAN+U relaxation in a fixed cell, 9 runs (28 atoms, 100 k-points, spin-polarised): from 25 s (1 step) to 62 s (5 steps) on 16 vCPUs (AMD EPYC), summing to 6.5 min.", "r²SCAN+U single point with band energies, 3 runs (28 atoms, 100 k-points, bands at 37 k-points, spin-polarised): 30 to 35 s each on 16 vCPUs (AMD EPYC), summing to 97 s.", "Together these used 2.2 vCPU-hours."]}}